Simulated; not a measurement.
{"material": "P4/mmm TiAl(110) on R32 Ni₃S₂(10-11)", "family": "joints between two conductors", "design": {"substrate": "Ni3S2", "film": "TiAl", "fit": 1}, "method": "One abrupt interface between two stoichiometric slabs in vacuum, at 0 K, with the film strained to the substrate. Indices are on the axes of each space group's standard setting. Each crystal was relaxed beforehand in r²SCAN+rVV10 in VASP. The learned potential PET-MAD ranked its faces and endings, and with D3 chose the arrangement, and but for magnetic metals and some other magnets set the film's thinning and inner displacements and each slab's far face, which DFT holds as they are. r²SCAN+rVV10 in our DFT code (PAW, 480 eV, dipole correction) relaxed up to 6 Å on each side of the interface, and the same atoms of each slab alone, for up to three pairs of endings. The values are those of the pair with the highest work of separation less the cost of its two cuts, which is the potential's less what the bare slabs gain in DFT.", "check_against_measurements": {"summary": "The works were compared with published values for 30 pairs. The 6 pairs of solid elements, whose values rest on estimated surface energies, were 0.27 J/m² off (root mean square), but the 24 of a metal on a carbide, nitride or boride, mostly measured as liquid drops and then raised by 28% (the median by which the solid metals' calculated surface energies exceed their liquids' measured surface tensions), were 1.3 J/m² too high on average, and their differences hardly beat predicting none (1.15 against 1.26 J/m²). The work functions of 41 faces, nearly all of elements, were 0.31 eV off, and 0.11 eV too low on average. Works between other compounds, and the distance, are unchecked. About a fifth of the library was added after this comparison: most of its magnets, ordered alloys and semimetals, every crystal of over 24 atoms, and those with Pr, Nd or a noble gas.", "properties": {"work of separation": {"bar": "missed, with an error in a change of 1.18 J/m², against a bar of 0.45 and 1.44 for predicting no change", "least_change_taken_as_resolved": "1.45 J/m²"}, "contact potential": {"bar": "missed, with an error in a change of 0.41 eV, against a bar of 0.30 and 0.82 for predicting no change", "least_change_taken_as_resolved": "0.45 eV"}}}, "warnings": ["Nothing tests how far the two crystals would react in time, or whether this interface could be grown. Other faces, endings or oxygen contents can give very different values."], "substrate": {"formula": "Ni3S2", "space_group": "R32", "lattice_lengths_A": [5.659, 5.659, 7.032], "face": "(10-11)", "cells_in_the_ending": 1, "outer_planes_before_relaxing": "NiS, Ni at 1.0 Å, NiS at 2.0 Å", "on_the_relaxed_bare_face": "each element's outermost atom lies at a depth of 0.0 Å for S and 0.1 Å for Ni", "bare_work_function_eV": 4.69}, "film": {"formula": "TiAl", "space_group": "P4/mmm", "lattice_lengths_A": [2.806, 2.806, 4.061], "face": "(110)", "cells_in_the_ending": 1, "outer_planes_before_relaxing": "TiAl, TiAl at 2.0 Å", "on_the_relaxed_bare_face": "each element's outermost atom lies at a depth of 0.0 Å for Al and 0.0 Å for Ti", "note": "The lattice lengths are the unstrained crystal's, and the bare levels the strained film's.", "bare_work_function_eV": 4.17}, "fit": "1 cell of TiAl(110) on 1 of Ni₃S₂(10-11), with [1-10] along [1-10-1], in 16.2 Å² and 27 atoms; the film is strained by +1.4% and −1.1% in the plane and −0.1% along its normal", "values": {"work_of_separation_J_per_m2": 3.13, "shortest_distance_across_A": 2.31, "contact_potential_eV": -0.53}, "standard_errors": {}, "definitions": {"work_of_separation_J_per_m2": "The energy to part the interface into two relaxed slabs, with the film still strained.", "shortest_distance_across_A": "The shortest distance between an atom of the substrate and one of the film.", "contact_potential_eV": "The film's work function less the substrate's, on the bare faces that join."}, "search": ["the learned potential PET-MAD, with D3's dispersion, relaxed 32 placings, and has a work of separation of 3.37 J/m² for this one", "Ni₃S₂ ends, before relaxing and in one cell of its face, in NiS, Ni at 1.0 Å, NiS at 2.0 Å", "TiAl ends, before relaxing and in one cell of its face, in TiAl, TiAl at 2.0 Å", "TiAl's (110) is (100) on the fcc-like axes that are often used for it"], "other_endings": [], "bonding": "shortest distance across 2.31 Å (Ti–S, the film's atom first); contacts within 1.17 times their covalent radii and 0.7 Å of both atoms' shortest: Ti–S 6.2 per nm² at 2.31 Å, Al–Ni 12.4 per nm² at 2.61–2.68 Å, Ti–Ni 12.4 per nm² at 2.65 Å", "structure": {"cell_A": [[4.021, 0.0, 0.0], [0.039, 4.021, 0.0], [0.0, 0.0, 35.84]], "symbols": "Ni S Ni S Ni Ni S Ni S Ni Ni S Ni S Ni Ti Al Ti Al Ti Al Ti Al Ti Al Ti Al", "substrate_atoms": 15, "positions_from_the_learned_potential_A": [[3.02, 0.22, 7.13], [1.02, 1.05, 7.0], [1.1, 3.07, 7.99], [3.12, 3.1, 9.02], [0.12, 1.11, 9.09], [3.05, 0.04, 11.02], [1.07, 1.04, 11.07], [1.09, 3.03, 12.05], [3.09, 3.05, 13.03], [0.04, 1.05, 13.07], [2.98, 0.01, 15.02], [0.97, 0.97, 15.08], [1.01, 2.96, 16.13], [2.99, 2.93, 16.94], [4.0, 0.95, 17.25], [2.03, 2.95, 28.84], [4.02, 0.94, 28.84], [4.04, 2.95, 26.87], [2.01, 0.94, 26.91], [2.03, 2.96, 24.91], [4.02, 0.94, 24.91], [4.04, 2.95, 22.96], [2.01, 0.94, 22.95], [2.04, 2.95, 21.0], [4.02, 0.94, 20.97], [0.03, 2.95, 18.99], [1.98, 0.94, 18.97]], "relaxed_positions_A": [[3.02, 0.22, 7.13], [1.02, 1.05, 7.0], [1.1, 3.07, 7.99], [3.12, 3.1, 9.02], [0.12, 1.11, 9.09], [3.05, 0.04, 11.02], [1.07, 1.04, 11.07], [1.09, 3.03, 12.05], [3.09, 3.05, 13.03], [0.04, 1.05, 13.07], [3.0, 0.01, 15.05], [0.99, 0.97, 15.09], [1.05, 2.96, 16.14], [3.04, 2.93, 16.94], [4.05, 0.97, 17.28], [2.02, 2.96, 28.9], [4.01, 0.95, 28.9], [4.03, 2.96, 26.93], [2.0, 0.95, 26.97], [2.02, 2.97, 24.97], [4.01, 0.95, 24.97], [4.03, 2.96, 23.02], [2.01, 0.95, 22.98], [2.03, 2.97, 21.04], [4.02, 0.95, 21.0], [0.05, 2.97, 19.01], [1.98, 0.95, 19.0]], "largest_force_eV_per_A": 0.009}, "run_times": ["structure search with the learned potential PET-MAD and D3 (27 atoms): 75 s on 16 vCPUs (AMD EPYC).", "r²SCAN+rVV10 relaxation of a slab in our DFT code, 3 runs (12 to 27 atoms): 17 to 81 s each on 16 vCPUs (Intel Xeon).", "r²SCAN+rVV10 single point of a slab in our DFT code, 3 runs (12 to 27 atoms): 9 to 39 s each on 16 vCPUs (AMD EPYC, Intel Xeon)."]}